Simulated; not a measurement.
{"formula": "Sc2ZnB6", "space_group": "Pbam", "property": "plasma frequency and Fermi velocity", "method": {"name": "r²SCAN", "program": "The DFT code and BoltzTraP2 26.3.1", "known_error": "In our tests on 28 metals, its plasma frequencies missed the measured ones by 13% in the median and were mostly too high, most of all in the magnets Fe and FeSn, at 1.7 and 2.6 times the measured."}, "notes": ["BoltzTraP2 interpolated the bands from 750 irreducible k-points. The sums over the Fermi surface are at 300 K, without spin–orbit coupling. The plasma frequency is Drude's, unscreened. All electrons are taken to have one mean free path λ, which isn't calculated. Correlations that make electrons heavier are left out."], "values": {"plasma_frequency_eV": 3.64, "rms_fermi_velocity_1e5_m_per_s": 5.1, "resistivity_times_mean_free_path_1e-16_ohm_m2": 20.5, "lowest_plasma_frequency_eV": 2.34, "highest_plasma_frequency_eV": 5.37, "resistivity_times_mean_free_path_along_best_axis_1e-16_ohm_m2": 10.4, "resistivity_times_mean_free_path_along_worst_axis_1e-16_ohm_m2": 41.1}, "structure": {"cell": {"a": 8.92, "b": 11.226, "c": 3.452}, "sites": [["Sc", "4g", 0.0564, 0.1289, 0], ["Sc", "4g", 0.1794, 0.4141, 0], ["Zn", "4g", 0.1397, 0.6783, 0], ["B", "4h", 0.022, 0.2885, 0.5], ["B", "4h", 0.0514, 0.5633, 0.5], ["B", "4h", 0.1017, 0.9723, 0.5], ["B", "4h", 0.1318, 0.8203, 0.5], ["B", "4h", 0.2025, 0.2397, 0.5], ["B", "4h", 0.2466, 0.0779, 0.5]], "relaxed_in": "r²SCAN", "starting_structure": "a calculated one from the Open Quantum Materials Database"}, "ground_state": {"method": "r²SCAN", "program": "dft", "energy_above_hull_meV_per_atom": 30, "magnetic_order": "none"}, "notes_on_the_results": {"notes": ["The plasma frequency is 5.37 eV along c, 2.34 along b and 2.34 along a, with a root mean square of 3.64. On their own k-mesh, these sums have 0.19 states per eV and atom at the Fermi level.", "The resistivity times λ is 10.4 × 10⁻¹⁶ Ω m² along c, 38.6 along a and 41.1 along b, with a harmonic mean of 20.5."]}, "run_times": {"this_property": ["r²SCAN single point with band energies, 7 runs (36 atoms, 144 k-points): from 26 s (bands at 320 k-points) to 2.6 min (bands at 750 k-points) on 16 vCPUs, summing to 6.2 min.", "BoltzTraP2, band interpolation and Boltzmann transport, 4 runs (36 atoms, 10 bands): from 2 s (50 irreducible k-points) to 5 s (750 irreducible k-points) on 4 vCPUs (Intel Xeon), summing to 12 s.", "Together these used 1.7 vCPU-hours."]}}